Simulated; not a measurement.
{"formula": "Cu2HgGeSeS3", "space_group": "Cm", "property": "second-order optical susceptibility", "method": {"name": "r²SCAN perturbation theory to third order, for the electrons at low frequency with the ions held", "program": "The DFT code, with our own scripts for the figures over directions", "known_error": "The error of these figures isn't known, since our tests against measurement counted no such run."}, "notes": ["The response has local fields but no excitons, and keeps r²SCAN's own gap, which is about 0.2 eV on its k-mesh, though a mesh can miss the band edges.", "Copper's filled 3d levels lie too high in r²SCAN, which often makes the gap far too narrow, so the electrons' response may be several times too large.", "The values leave out spin–orbit coupling.", "The remaining notes are on the crystal's structure and ground state.", "r²SCAN puts Cu's and Ag's filled d levels too high, so such a compound's gap is typically 0.6 to 1.1 eV too narrow, and can close."], "caution": "Some of these results are doubtful; see the notes after them.", "structure": {"cell": {"a": 7.894, "b": 7.877, "c": 6.596, "beta": 126.21}, "sites": [["Cu", "4b", 0, 0.2351, 0], ["Hg", "2a", 0.4911, 0, 0.4839], ["Ge", "2a", 0.9815, 0, 0.4806], ["Se", "2a", 0.3548, 0, 0.7649], ["S", "2a", 0.8938, 0, 0.7505], ["S", "4b", 0.3546, 0.2751, 0.2156]], "relaxed_in": "r²SCAN", "starting_structure": "a calculated one from the Open Quantum Materials Database"}, "values": {"powder_d_pm_per_V": null, "largest_d_with_pump_and_harmonic_polarised_alike_pm_per_V": null}, "ground_state": {"method": "r²SCAN", "program": "dft", "energy_above_hull_meV_per_atom": 24, "magnetic_order": "none"}, "notes_on_the_results": {"notes": ["This run failed a check, so its figures are only in these notes, as calculated, and aren't given as values. In r²SCAN the gap is only 0.23 eV, under our limit of 0.3 eV, below which a response of third order may be far off. In r²SCAN the least direct gap is only 0.24 eV, under our limit of 0.7 eV, below which a response of third order depends strongly on the gap, and may not be converged.", "d = χ⁽²⁾/2 in pm/V, with x along a, y along b and z normal to both: d₃₁ = +385, d₃₃ = −288, d₁₁ = +261, d₃₂ = −47.3, d₁₂ = +34.2, d₁₃ = −0.95, and symmetry gives the rest.", "Kurtz and Perry's root mean square over orientations, as for a powder, is 279 pm/V. With the pump and its harmonic polarised alike, d reaches 574 pm/V, at θ = 64° from z and φ = 0° from x.", "The electrons' refractive index at low frequency is 3.368 for light polarised along b; 3.398 at θ = 54° from z and φ = 180° from x; 3.499 at θ = 36° from z and φ = 0° from x (x lies along a, and z is normal to a and b). Miller's ratio, the powder's d over the cube of the mean susceptibility of 10.7, is 0.227 pm/V. The run bounds its own numerical error at 6.87 pm/V in an entry of d."]}, "run_times": {"this_property": ["r²SCAN DFPT Raman tensors and χ⁽²⁾ with their ground state (8 atoms, 4×4×4 k-mesh, 1,859-point k-mesh for the density and further k-points of its own for the field's response): 30 min on 16 vCPUs (Intel Xeon)."]}}